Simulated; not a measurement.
{"formula": "Ca6IrAu2", "space_group": "P2_1/c", "property": "relaxed structure and formation energy", "method": {"name": "r²SCAN", "program": "our DFT code", "known_error": "On alloys and other crystals with few anions or none in our tests, it missed measured formation enthalpies by 0.05 eV per atom and volumes by 1.5% on average. Its competing phases and elements may have used any of our builds. Put on one zero, their energies agreed within 0.13 meV per atom in nine of ten, but about one magnetic run in fifty ended in another state."}, "notes": ["A learned potential took the relaxation's first steps, and DFT finished it. No distortion of lower symmetry was looked for, except any that an order of spins or orbitals brings, so the crystal may be unstable against one.", "The values with spin–orbit coupling rest on a further run, with no atom moved. All the others leave it out. In our tests on six compounds, our DFT code and VASP differed by 0.01 eV per atom on average in the coupling's effect on the formation energy.", "The hull is built from a list of measured and predicted phases of these elements, in the same method. Most of those were relaxed by a learned potential and then loosely by DFT, which in a few left the potential's cell as it was.", "In our tests the cohesive energies of 22 transition metals missed by 0.4 eV per atom on average, and a compound carries its elements' errors in proportion.", "The states at the Fermi level are averaged over about 0.1 eV.", "A label such as Ca1 counts that element's sites, in the structure's order.", "The formation energy is relative to fcc Ca, fcc Ir and fcc Au.", "Our list of phases has no other structure of this formula, so none was compared."], "structure": {"cell": {"a": 6.927, "b": 7.832, "c": 12.154, "beta": 124.48}, "sites": [["Ca", "4e", 0.0941, 0.1871, 0.4363], ["Ca", "4e", 0.2666, 0.6657, 0.4342], ["Ca", "4e", 0.3955, 0.0392, 0.251], ["Ir", "2a", 0, 0, 0], ["Au", "4e", 0.1928, 0.1178, 0.7402]], "relaxed_in": "r²SCAN", "before_relaxation": {"source": "a calculated one from the Alexandria database", "space_group": "P2_1/c", "cell": {"a": 6.883, "b": 7.912, "c": 12.165, "beta": 124.2}, "sites": [["Ca", "4e", 0.0938, 0.1865, 0.4374], ["Ca", "4e", 0.2731, 0.6683, 0.4365], ["Ca", "4e", 0.394, 0.038, 0.2525], ["Ir", "2a", 0, 0, 0], ["Au", "4e", 0.1909, 0.1173, 0.742]]}}, "values": {"formation_energy_eV_per_atom": -0.51, "energy_above_hull_meV_per_atom": 56, "cohesive_energy_eV_per_atom": 3.45, "band_gap_eV": 0.0, "states_at_fermi_level_per_eV_per_atom": 0.47, "unenhanced_sommerfeld_coefficient_mJ_per_K2_per_mol_of_atoms": 1.1, "density_g_per_cm3": 5.05, "volume_Å3_per_atom": 30.2, "magnetic_order": "none", "formation_energy_with_spin_orbit_eV_per_atom": -0.497, "band_gap_with_spin_orbit_eV": 0.0, "states_at_fermi_level_with_spin_orbit_per_eV_per_atom": 0.49, "dimensions_of_bonding": 3, "is_polar": false, "nearest_neighbours_Å": {"Ca–Ir": 2.72, "Ca–Au": 3.0}, "neighbours": {"Ca1": "1 Ir at 2.76 Å and 3 Au (1 at 3.07, 1 at 3.21 and 1 at 3.40 Å)", "Ca2": "1 Ir at 2.72 Å and 3 Au (1 at 3.06, 1 at 3.14 and 1 at 3.61 Å)", "Ca3": "1 Ir at 2.73 Å and 2 Au at 3.00 and 3.05 Å", "Ir": "6 Ca (2 at 2.72, 2 at 2.73 and 2 at 2.76 Å) [octahedron]", "Au": "8 Ca at 3.00 to 3.61 Å"}, "shortest_distances_of_other_pairs_Å": {"Ca–Ca": 3.72, "Ir–Au": 3.85}, "lowest_mixture_of_other_formulas": [{"formula": "Ca4IrAu", "space_group": "C2/c", "share_of_atoms": 0.667, "formation_energy_eV_per_atom": -0.527, "structure_is_from": "Alexandria"}, {"formula": "Ca5Au3", "space_group": "I4/mcm", "share_of_atoms": 0.178, "formation_energy_eV_per_atom": -0.71, "structure_is_from": "the Materials Project"}, {"formula": "Ca5Au2", "space_group": "C2/c", "share_of_atoms": 0.156, "formation_energy_eV_per_atom": -0.573, "structure_is_from": "the Materials Project"}], "energy_above_that_mixture_meV_per_atom": 56}, "notes_on_the_results": {"notes": ["No lower state came from starting with parallel spins."]}, "run_times": {"relaxation_and_ground_state": ["The learned potential PET-MAD, first guess at the structure, which DFT may not use (18 atoms): 20 s on 4 vCPUs (AMD EPYC).", "Our DFT code, r²SCAN single point (18 atoms, 24 k-points, spin-polarised): 68 s on 4 vCPUs (Intel Xeon).", "Our DFT code, r²SCAN single point, 4 runs (18 atoms): from 7 s (72 k-points, light settings) to 35 s (72 k-points, spin-polarised, light settings) on 16 vCPUs, summing to 70 s.", "Our DFT code, r²SCAN relaxation (18 atoms, 72 k-points, 4 steps): 35 s on 16 vCPUs (Intel Xeon).", "Our DFT code, r²SCAN single point with band energies (18 atoms, 90 k-points, bands at 160 k-points): 34 s on 16 vCPUs (Intel Xeon).", "Our DFT code, r²SCAN single point with density of states (18 atoms, 36 k-points, 288-point k-mesh for the density of states): 17 s on 16 vCPUs (AMD EPYC).", "Our DFT code, r²SCAN+SOC single point with density of states (18 atoms, 36 k-points, 288-point k-mesh for the density of states): 2.9 min on 16 vCPUs (Intel Xeon).", "Together these used 94 vCPU-minutes."]}}